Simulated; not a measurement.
{"formula": "NiO", "space_group": "Fm-3m", "property": "the electronic and static permittivities, Born charges and optical vibrations at Γ", "method": {"name": "the dielectric response, starting from the crystal as relaxed in LDA", "program": "our DFT code", "run_in": "LDA", "as_run": ["Our DFT code calculated the response to a field and the vibrations at Γ by perturbation theory in LDA, for the relaxed crystal, in its magnetic order and averaged over that order's domains."], "by_quantity": ["birefringence: LDA, of the electrons alone, at long wavelengths; in size", "refractive index: LDA, of the electrons alone, at long wavelengths"], "in_general": "Perturbation theory gives the electronic permittivity and, except in most magnets, the Born charges. Where it can't take the ground state's functional, another stands in. Harmonic vibrations give the ions' part. Against measurements, r²SCAN's electronic permittivity was typically 5% off (HSE06's 2%), at worst 31% high or 66% low, and the top frequency 3%. Across 120 crystals, r²SCAN's static permittivity was typically 4% off below 20, and 21% above. Our DFT code gives the electrons' response and force constants. A repeat uses VASP. Our own scripts take slopes where runs give only forces or Berry phases, impose symmetry and sum rules, find the modes, and apply Gonze and Lee's formulas.", "caveats": ["In our tests r²SCAN's ε∞ was 7% above measurement in GaAs, but 29% in Cu₂O, whose band edge has d states."]}, "notes": ["Our DFT code calculated the response to a field and the vibrations at Γ by perturbation theory in LDA, for the relaxed crystal, in its magnetic order and averaged over that order's domains."], "caution": "Some of these results are doubtful; see the notes after them.", "values": {"electronic_permittivity": 37.97, "static_permittivity": 46.9, "refractive_index": 6.162, "birefringence": 0, "lowest_optical_vibration_at_Γ_in_cm⁻¹": 371, "highest_vibration_at_Γ_without_the_longitudinal_shift_in_cm⁻¹": 371, "highest_vibration_at_Γ_with_the_longitudinal_shift_in_cm⁻¹": 413}, "structure": {"cell": {"a": 4.061}, "sites": [["Ni", "4a", 0, 0, 0], ["O", "4b", 0.5, 0.5, 0.5]], "relaxed_in": "LDA", "starting_structure": "a measured one from the Crystallography Open Database"}, "notes_on_the_results": {"notes": ["Electronic permittivity ε∞, with the ions held: 37.97. Well below the gap and above the vibrations, the mean gives a refractive index of 6.162. In LDA, whose gaps are usually too narrow, the least direct gap is only 0.74 eV, so the index and the figures that follow from it may be too large. In our tests r²SCAN's ε∞ was 7% above measurement in GaAs, but 29% in Cu₂O, whose band edge has d states.", "Born charges in e, as means over directions: Ni +2.30, O −2.30.", "Static permittivity, with the ions free and the cell held: 46.9. The ions' part comes from the vibration at 371 cm⁻¹, whose kinetic energy is 79% O and 21% Ni.", "Optical vibrations at Γ, without the longitudinal shift, in cm⁻¹: 371* (×3). Those marked * are infrared-active. With the field that a long polar wave brings, the highest frequency in any direction is 413 cm⁻¹."], "on_the_method": {"caveats": ["In LDA, whose gaps are usually too narrow, the least direct gap is only 0.74 eV, so the index and the figures that follow from it may be too large."]}}, "run_times": {"this_calculation": ["Our DFT code, LDA DFPT Γ-point phonons, permittivity and Born charges with their ground state (4 atoms, 1,323 k-points, 1,936-point k-mesh for the field's response in a reduced basis, spin-polarised): 5.5 min on 16 vCPUs (Intel Xeon)."]}}